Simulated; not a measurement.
{"formula": "Sr2CuO2F2", "space_group": "I4/mmm", "property": "effective masses", "method": {"name": "r²SCAN without spin–orbit coupling or phonons, as the bare bands' conductivity masses, averaged over each edge's carriers at 300 K", "program": "The DFT code and BoltzTraP2 26.3.1", "known_error": "We have no test on magnets, whose masses depend strongly on the functional."}, "notes": ["A carrier's mass is the harmonic mean over directions.", "The distance to the next band is the least at one k-point, among the states within 0.1 eV of the edge.", "The moments are held in their order, which a real crystal may have lost at 300 K. Another order, even of nearly the same energy, can halve or double a heavy mass.", "Values are capped at 50 mₑ. A heavier mass is only rough, and the interpolation's noise can make it far too light.", "The remaining notes are on the crystal's structure and ground state.", "r²SCAN can choose the wrong magnetic order, or give one to a crystal that really has none."], "caution": "Some of these results are doubtful; see the notes after them.", "values": {"electron_mass_mₑ": 0.8, "electron_masses_by_direction_mₑ": {"in the ab plane": 0.54, "along c": "over 50"}, "electron_density_of_states_mass_mₑ": 2.3, "effective_density_of_conduction_states_at_300_K_per_cm3": 9e+19, "distance_to_the_next_conduction_band_of_its_spin_eV": 4.85, "hole_mass_mₑ": 0.49, "hole_masses_by_direction_mₑ": {"in the ab plane": 0.33, "along c": "over 50"}, "hole_density_of_states_mass_mₑ": 2.6, "effective_density_of_valence_states_at_300_K_per_cm3": 1.1e+20, "distance_to_the_next_valence_band_of_its_spin_eV": 1.04}, "structure": {"cell": {"a": 3.957, "c": 12.812}, "sites": [["Sr", "4e", 0, 0, 0.3658], ["Cu", "2a", 0, 0, 0], ["O", "4c", 0, 0.5, 0], ["F", "4d", 0, 0.5, 0.25]], "relaxed_in": "r²SCAN", "starting_structure": "a calculated one from the Materials Project"}, "ground_state": {"method": "r²SCAN", "program": "dft", "energy_above_hull_meV_per_atom": 22, "magnetic_order": "antiferromagnetic"}, "notes_on_the_results": {"notes": ["Electrons: 0.54 mₑ in the ab plane and over 100000 along c, with a harmonic mean of 0.80. Their density-of-states mass, with all bands and valleys, is 2.34 mₑ. At the edge's own wavevector, the next band of its spin lies 5.13 eV higher. Among the states within 0.1 eV of the edge, that vertical distance falls to about 4.85 eV.", "Holes: 0.33 mₑ in the ab plane and 9000 along c, with a harmonic mean of 0.49. Their density-of-states mass, with all bands and valleys, is 2.61 mₑ. At the edge's own wavevector, the next band of its spin lies 1.21 eV lower. Among the states within 0.1 eV of the edge, that vertical distance falls to about 1.04 eV.", "The gap of these bands, 0.18 eV, is well under HSE06's, 2.23, but HSE06 can overstate the gaps of such compounds, so either may be the nearer.", "The magnetic cell is twice as large as the crystal's primitive cell. That folds the bands, so the next band can be the same one, brought from another wavevector.", "The remaining notes are on the crystal's structure and ground state.", "Without a U, the gap in r²SCAN of a compound with moments on an open d shell can be several times too narrow."]}, "run_times": {"this_property": ["r²SCAN single point with band energies, 7 runs (14 atoms, 200 k-points, spin-polarised): from 13 s (bands at 1 k-point) to 37 s (bands at 254 k-points) on 16 vCPUs (AMD EPYC), summing to 2.9 min.", "BoltzTraP2, band interpolation and Boltzmann transport (14 atoms, 4 bands, 742 irreducible k-points): 28 s on 4 vCPUs (AMD EPYC).", "Together these used 49 vCPU-minutes."]}}